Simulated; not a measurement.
{"formula": "CrZrVO6", "space_group": "P4_2nm", "property": "effective masses", "method": {"name": "r²SCAN+U without spin–orbit coupling or phonons, as the bare bands' conductivity masses, averaged over each edge's carriers at 300 K", "program": "The DFT code and BoltzTraP2 26.3.1", "known_error": "We have no test on magnets, whose masses depend strongly on the functional and the U."}, "notes": ["A carrier's mass is the harmonic mean over directions.", "The distance to the next band is the least at one k-point, among the states within 0.1 eV of the edge.", "A density-of-states mass is that of one band with both spins which would hold as many carriers.", "The moments are held in their order, which a real crystal may have lost at 300 K. Another order, even of nearly the same energy, can halve or double a heavy mass.", "These masses can depend strongly on the U, and with the same U two codes differed by a quarter in one of our tests. Real carriers in such a crystal may hop as small polarons, which are left out.", "Coordinates of k are in the reciprocal axes of the conventional cell.", "The remaining notes are on the crystal's structure and ground state.", "In our tests on oxides, the gap in r²SCAN with a U missed measured ones by 0.5 eV on average, and was about as often too wide as too narrow.", "r²SCAN+U can choose the wrong magnetic order, or give one to a crystal that really has none."], "caution": "Some of these results are doubtful; see the notes after them.", "values": {"electron_mass_mₑ": 1.7, "electron_masses_by_direction_mₑ": {"in the ab plane": 1.6, "along c": 1.7}, "electron_density_of_states_mass_mₑ": 1.0, "effective_density_of_conduction_states_at_300_K_per_cm3": 2.7e+19, "conduction_bottom_at": "Γ", "distance_to_the_next_conduction_band_of_its_spin_eV": 0.13, "distance_to_the_conduction_bottom_of_the_other_spin_eV": 0.44, "hole_mass_mₑ": 3.0, "hole_masses_by_direction_mₑ": {"in the ab plane": 2.3, "along c": 8.6}, "hole_density_of_states_mass_mₑ": 3.9, "effective_density_of_valence_states_at_300_K_per_cm3": 2e+20, "valence_top_at": "near k = (0.5, 0.5, 0.17)", "distance_to_the_next_valence_band_of_its_spin_eV": 0.0, "distance_to_the_valence_top_of_the_other_spin_eV": 0.53}, "structure": {"cell": {"a": 4.633, "c": 9.026}, "sites": [["Cr", "2a", 0, 0, 0], ["Zr", "2a", 0, 0, 0.3293], ["V", "2a", 0, 0, 0.6629], ["O", "4c", 0.1824, 0.1824, 0.8293], ["O", "4c", 0.1965, 0.1965, 0.5198], ["O", "4c", 0.2086, 0.2086, 0.1618]], "relaxed_in": "r²SCAN+U (U = 1 eV on Cr and 1 eV on V)", "starting_structure": "a calculated one from the Alexandria database"}, "ground_state": {"method": "r²SCAN+U", "program": "dft", "energy_above_hull_meV_per_atom": 104, "magnetic_order": "ferromagnetic"}, "notes_on_the_results": {"notes": ["The gap of these bands, 0.91 eV, is well under HSE06's, 2.05, but HSE06 can overstate the gaps of such compounds, so either may be the nearer."]}, "run_times": {"this_property": ["r²SCAN+U single point with band energies, 6 runs (18 atoms, 200 k-points, spin-polarised): from 22 s (bands at 64 k-points) to 72 s (bands at 320 k-points) on 16 vCPUs (AMD EPYC), summing to 4.8 min.", "r²SCAN+U single point with band energies (18 atoms, 200 k-points, bands at 1 k-point, spin-polarised): 28 s on 4 vCPUs (AMD EPYC).", "BoltzTraP2, band interpolation and Boltzmann transport (18 atoms, 10 bands, 522 irreducible k-points): 16 s on 4 vCPUs (AMD EPYC).", "Together these used 79 vCPU-minutes."]}}